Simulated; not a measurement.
{"formula": "YCl4", "space_group": "C2/m", "property": "band gap under pressure", "method": {"name": "r²SCAN+rVV10, from cells of slightly less and more volume with the shape and atoms relaxed, at 0 K", "program": "dft", "known_error": "In our tests of r²SCAN on nine mostly stiff crystals without moments, the gap's dE/d ln V was on average 1.0 eV from the measured one and its dE/dP 7 meV per GPa, though a soft crystal's error per GPa can be many times that."}, "notes": ["Its molecules, chains or layers are only weakly bound to one another, so the modulus, and any slope per GPa, is rough.", "The remaining notes are on the crystal's structure and ground state.", "The gap of a halide in r²SCAN+rVV10 is typically 25 to 35% too narrow, by our tests."], "caution": "Some of these results are doubtful; see the notes after them.", "structure": {"cell": {"a": 6.966, "b": 11.914, "c": 8.256, "beta": 98.83}, "sites": [["Y", "4g", 0, 0.1686, 0], ["Cl", "4i", 0.0864, 0, 0.8145], ["Cl", "4i", 0.3739, 0, 0.5434], ["Cl", "8j", 0.1551, 0.3137, 0.8171]], "relaxed_in": "r²SCAN+rVV10", "starting_structure": "a calculated one from the Open Quantum Materials Database"}, "values": {"gap_slope_with_pressure_meV_per_GPa": 79.1, "gap_slope_with_log_volume_eV": -0.44, "least_direct_gap_slope_with_log_volume_eV": null, "hydrostatic_bulk_modulus_GPa": 5.5}, "ground_state": {"method": "r²SCAN+rVV10", "program": "dft", "energy_above_hull_meV_per_atom": 57, "band_gap_eV": 3.26, "magnetic_order": "none"}, "notes_on_the_results": {"notes": ["With 2% less and more volume (steps of 0.02 in ln V), and the shape and atoms relaxed, the pressure changes by +0.11 and −0.12 GPa, which is a bulk modulus of 5.5 GPa. Each 1% of volume changes a by −0.11%, b by −0.07% and c by 1.20%, and the angles too.", "The r²SCAN+rVV10 gap changes by +12 meV when squeezed and by −6 meV when stretched, so dE/d ln V is −0.44 eV and dE/dP is 79.1 meV per GPa. The two sides differ, so that slope is rough.", "The least direct gap changes by +30 meV when squeezed and by −21 meV when stretched. Those make no single slope. The squeezed side alone gives a dE/d ln V of −1.49 eV and the stretched side −1.05, and neither counts as a result.", "A slope of under 1 eV in the volume is within the method's error, so even its sign is unsure."]}, "run_times": {"this_property": ["r²SCAN+rVV10 relaxation in a fixed cell, 9 runs (10 atoms, 128 k-points): from 7 s (1 step) to 39 s (5 steps) on 16 vCPUs, summing to 2.8 min.", "r²SCAN+rVV10 single point with band energies, 3 runs (10 atoms, 30 k-points): from 4 s (bands at 58 k-points) to 14 s (bands at 45 k-points) on 16 vCPUs, summing to 25 s.", "Together these used 52 vCPU-minutes."]}}